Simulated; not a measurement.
{"title": "First ligand exchange, on AlN(10-10), with one NH₂ on each top Al and one H on each top N: Ti(NMe₂)₄ binds at N–H and loses NMe₂ as HNMe₂", "sort": "first ligand exchange", "process": "Steps of this sort occur in a precursor's half-cycle of atomic layer deposition. These molecules and this surface are one of many combinations that were calculated for comparison, and need not be a working process.", "equation": "N–H* + Ti(NMe₂)₄ → N–Ti(NMe₂)₃* + HNMe₂", "notation": "A star marks what is bound to the surface. NMe₂ is dimethylamido.", "surface": "AlN(10-10), with one NH₂ on each top Al and one H on each top N", "molecules": ["Ti(NMe₂)₄, tetrakis(dimethylamido)titanium (TDMAT)", "HNMe₂, dimethylamine"], "series": [{"series": "on several surfaces: Ti(NMe₂)₄ binds at X–H and loses NMe₂ as HNMe₂", "what_changes": "the surface", "here": "AlN(10-10), with one NH₂ on each top Al and one H on each top N"}, {"series": "on AlN(10-10), with one NH₂ on each top Al and one H on each top N: M(NMe₂)₄ binds at N–H and loses NMe₂ as HNMe₂", "what_changes": "the central atom M", "here": "Ti"}, {"series": "on AlN(10-10), with one NH₂ on each top Al and one H on each top N: TiL₄ binds at N–H and loses L as HL", "what_changes": "the ligand L", "here": "NMe₂"}], "method": {"slab": "The slab was cut from the bulk crystal, with 4 bilayers and the same ending on its back. That and the lowest 2 bilayers are held. The best arrangements from annealing with the learned potential PET-MAD-S were at most 0.01 eV lower in DFT. The cell has r²SCAN+rVV10's own lattice constants. For this record DFT relaxed all but the 72 held atoms of the slab's 144 (Al₄₈N₆₀H₃₆), in a periodic cell of 10.56 by 9.95 Å at 118° (0.93 nm²) that is 32.5 Å high. Any DFT that went into making the slab beforehand, as for its lattice constants, was done in our DFT code, another plane-wave PAW code.", "dft": "Plane-wave PAW DFT in VASP 6.6.1, with a cutoff of 500 eV, the Γ point alone, Gaussian smearing of 0.01 eV and a dipole correction. Each gas is one molecule in a box, at the same cutoff. The PAW datasets are VASP's Al, C_GW_new, H_GW, N_GW_new and Ti_sv_GW, whose projectors are applied in real space on slabs. Structures were converged on r²SCAN+rVV10's own forces, to 0.03 eV/Å unless a doubt says otherwise, by our optimiser, in which a learned potential only chooses the next point. Each energy is then a single point from a fresh start, with its total moment held at a whole number. Where a closed shell on a slab had orbitals that polarise easily, or a narrow gap, a start with opposed moments was tried too, and a triplet if that won, if the gap was narrow or, in r²SCAN+rVV10, if one atom had filled and empty levels close together. A molecule with a small gap was tried at other total moments. Other methods began from r²SCAN+rVV10's moments, and on a slab kept an open shell's total. The lowest state is given, and that search can miss a lower one. The values in HSE06-D3(BJ), rev-vdW-DF2 and RPBE are such single points on r²SCAN+rVV10's structures, and not those methods' own minima or saddles. RPBE has no dispersion term, so can put a state that dispersion binds, as it does a large adsorbed molecule, far too high. Short launches in RPBE start each run, seed its spins, and print the charges of r²SCAN+rVV10's orbitals, which they then hold still. Their energies and forces, of which VASP can warn, aren't used.", "search": "Paths were searched with the potential PET-MAD (PET-MAD-S 1.6, learned from r²SCAN without spin), with D3(BJ) added. From 28 choices of reacting atoms it relaxed 224 poses with the bonds half made, tried to climb from 32 of them to saddles, and drove the bonds from 20 other starts, and found 34 paths, repeats included. The choices were of these sorts: at an NH₂ bonded to one Al, with that group's own hydrogen; at an NH bonded to three Al, with that group's own hydrogen; at an NH₂ bonded to one Al, with the proton of a neighbour, an NH₂ bonded to one Al; at an NH bonded to three Al, with the proton of a neighbour, an NH₂ bonded to one Al; at an NH₂ bonded to one Al, with the proton of a neighbour, an NH bonded to three Al; at an NH bonded to three Al, with the proton of a neighbour, an NH bonded to three Al; at an NH bonded to three Al, with that group's own hydrogen, from a start that also touches an NH₂ bonded to one Al; at an NH₂ bonded to one Al, with that group's own hydrogen, from a start that also touches an NH bonded to three Al; and 2 more. A second learned potential made 181 further searches for saddles and relaxed 200 poses of the adsorbed gas. 9 of the lowest paths were then tried in DFT. The record gives one that runs downhill from the gas if there is one, and otherwise the lowest, preferring those without side reactions. Each saddle has a negative curvature in DFT, and was followed down on both sides. A lower path, or another reaction altogether, may exist. Any barrier between the gas and the path's start wasn't searched for in DFT.", "zero_point_terms": "They are harmonic, from the vibrations of 17 atoms at and around the reacting bonds, with all the others held. Each is for r²SCAN+rVV10's own states, and needn't suit a method whose value is between others. None is given for a value whose free molecule isn't wholly among those atoms. DFT's are from central differences of 0.03 Å, which soften the turning of an X–H, so that a free H₂'s or HF's reads up to about 200i cm⁻¹. "}, "known_errors": ["This sort of step missed our check against measurements. Against 4 measured apparent activation energies, of silanes with silica's OH and of water with Al–CH₃, with zero-point terms added, r²SCAN+rVV10 was off by 0.27 eV on average (31% of their mean size), and too low in 2. On the same structures the error was 0.26 eV (30%) in HSE06-D3(BJ), 0.28 eV (33%) in rev-vdW-DF2, 0.48 eV (56%) in RPBE. Of 5 differences over 0.3 eV between those cases, r²SCAN+rVV10 had the right sign in 3, and was off by 0.45 eV (55%) on average. One reference was measured in supercritical CO₂, and one is our slope through two measured rates. No barrier of a metal precursor, or on a nitride, was checked. As a rough test of energies, one molecule's ligand exchanges in r²SCAN+rVV10 released this share of a whole cycle's measured heat, which includes the film's condensation: 72% for Al₂O₃. These checks, and any counts of repeated searches, are from calculations in our DFT code, another code. On our DFT code's structures for 81 cases, VASP's barriers and energies differed from that code's by a mean 0.016 eV in r²SCAN+rVV10 (1.4% of their mean size), by 0.009 eV or less in HSE06-D3(BJ) and RPBE (under 1%), and by 0.031 eV in rev-vdW-DF2 (3%). In the 38 quickest of 64 cases that were repeated whole, r²SCAN+rVV10's values differed by a median 0.013 eV (1%). But three of those searches ended with another path or site, and had values up to fourfold, or 1.5 eV, apart.", "In 97 random steps of this kind, searched with one potential, a second search with twice the tries found a path more than 0.1 eV lower, or one with no barrier, in 16, where barriers averaged 0.9 eV. Three slower ones hadn't ended, and neither search can find a mechanism that wasn't among its routes.", "In our DFT code, a finer k-mesh moved barriers and reaction energies by under 0.01 eV on average (under 1%), and by 0.17 eV at most.", "Energies are electronic ones, extrapolated to no smearing, with no zero-point, thermal or entropy terms and no spin–orbit coupling. They hold for this slab and coverage, and the slab's size wasn't varied for this case."], "doubts": ["Some of these results are doubtful; see the notes after them."], "reacting_bonds": {"site_and_mechanism": "at an NH₂ bonded to one Al, with the proton of a neighbour, an NH₂ bonded to one Al", "bonds_to_form": ["H111–N156", "Ti145–N103"], "bonds_to_break": ["N109–H111"], "bonds_free_to_break_or_stay": ["Ti145–N156"]}, "outcome": "Two saddles were found on the path. The path's largest rise is from the adsorbed complex to the products apart.", "values": [{"quantity": "barrier", "definition": "The energy of saddle 2 less that of the adsorbed complex. It's the path's largest rise from a minimum to a later saddle. The path itself starts 0.05 eV above the latter, and no barrier between those two was calculated.", "eV": {"r²SCAN+rVV10": 0.56, "HSE06-D3(BJ)": 0.61, "rev-vdW-DF2": 0.6, "RPBE": 1.31}, "agreement": "The slab's 3 methods with dispersion span 0.05 eV, or 9% of r²SCAN+rVV10's value.", "zero_point_term_to_add_eV": {"r²SCAN+rVV10": -0.04}}, {"quantity": "saddle's energy from the gas", "definition": "The energy of saddle 2 less that of the reactants apart. It's negative where the saddle lies below the gas's level.", "eV": {"r²SCAN+rVV10": -0.34, "HSE06-D3(BJ)": -0.36, "rev-vdW-DF2": -0.16, "RPBE": 1.95}, "agreement": "The slab's 3 methods with dispersion agree on the sign, and span 0.20 eV, or 59% of r²SCAN+rVV10's value. RPBE, without dispersion, has the opposite sign to r²SCAN+rVV10."}, {"quantity": "reverse barrier, out of an earlier well", "definition": "The energy of saddle 1 less that of intermediate 2. It's the largest such rise on the way back from the path's end. Intermediate 2 comes before the step's own change is complete, and from the path's end back to it the largest rise is only 0.01 eV in r²SCAN+rVV10.", "eV": {"r²SCAN+rVV10": 0.31, "HSE06-D3(BJ)": 0.31, "rev-vdW-DF2": 0.28, "RPBE": 0.27}, "agreement": "The slab's 3 methods with dispersion span 0.03 eV, or 10% of r²SCAN+rVV10's value.", "zero_point_term_to_add_eV": {"r²SCAN+rVV10": -0.14}}, {"quantity": "largest rise", "definition": "Each method's own largest rise from one state to a later one, between the reactants and the products, among the states that it calculated. In r²SCAN+rVV10 it's from the adsorbed complex to the products apart.", "eV": {"r²SCAN+rVV10": 1.39, "HSE06-D3(BJ)": 1.3, "rev-vdW-DF2": 1.35, "RPBE": 1.95}, "agreement": "The slab's 3 methods with dispersion span 0.09 eV, or 6% of r²SCAN+rVV10's value."}, {"quantity": "adsorption energy", "definition": "The energy of the adsorbed complex less that of the reactants apart. It's negative where the gas binds, before it reacts. Only places near the reacting sites were searched.", "eV": {"r²SCAN+rVV10": -0.9, "HSE06-D3(BJ)": -0.97, "rev-vdW-DF2": -0.76, "RPBE": 0.64}, "agreement": "The slab's 3 methods with dispersion agree on the sign, and span 0.21 eV, or 23% of r²SCAN+rVV10's value. RPBE, without dispersion, has the opposite sign to r²SCAN+rVV10."}, {"quantity": "reaction energy", "definition": "The energy of the products apart less that of the reactants apart. It's negative where the step releases energy. The surface after was relaxed from this path's end, and may not be in its lowest form.", "eV": {"r²SCAN+rVV10": 0.5, "HSE06-D3(BJ)": 0.33, "rev-vdW-DF2": 0.59, "RPBE": 1.59}, "agreement": "The slab's 3 methods with dispersion agree on the sign, and span 0.26 eV, or 52% of r²SCAN+rVV10's value. RPBE, without dispersion, has the same sign as r²SCAN+rVV10."}, {"quantity": "reaction energy to the lowest product found", "definition": "The same equation's energy, to the lowest product of a separate search over sites and conformers, which a learned potential proposed and DFT relaxed. No path to that product was calculated. This case's series take this value. Its route or site, before it relaxed: at an NH₂ bonded to one Al, with that group's own hydrogen. In it N103 is bonded to H104, Al87 and Ti145; Ti145 is bonded to N165, N174, N103 and N156.", "eV": {"r²SCAN+rVV10": -0.48, "HSE06-D3(BJ)": -0.64, "rev-vdW-DF2": -0.32, "RPBE": 0.75}, "agreement": "The slab's 3 methods with dispersion agree on the sign, and span 0.32 eV, or 67% of r²SCAN+rVV10's value. RPBE, without dispersion, has the opposite sign to r²SCAN+rVV10."}, {"quantity": "reaction energy before anything leaves", "definition": "The energy of the path's end less that of the reactants apart.", "eV": {"r²SCAN+rVV10": -0.35, "HSE06-D3(BJ)": -0.37, "rev-vdW-DF2": -0.17, "RPBE": 1.91}, "agreement": "The slab's 3 methods with dispersion agree on the sign, and span 0.20 eV, or 57% of r²SCAN+rVV10's value. RPBE, without dispersion, has the opposite sign to r²SCAN+rVV10."}, {"quantity": "desorption energy of what leaves", "definition": "The energy of the products apart less that of the path's end. It includes the surface's relaxation afterwards, and no barrier to it was searched for.", "eV": {"r²SCAN+rVV10": 0.84, "HSE06-D3(BJ)": 0.7, "rev-vdW-DF2": 0.76, "RPBE": -0.33}, "agreement": "The slab's 3 methods with dispersion agree on the sign, and span 0.14 eV, or 17% of r²SCAN+rVV10's value. RPBE, without dispersion, has the opposite sign to r²SCAN+rVV10."}], "rate_constants": {"about": "log₁₀ of rates in s⁻¹ over one saddle at one site, by harmonic transition-state theory. Each takes its method's energies, and r²SCAN+rVV10's quantum vibrations of the atoms that the zero-point terms cover, with those under 50 cm⁻¹ raised to that. The spread is that of the methods with dispersion. It isn't the whole error, since tunnelling, other paths, anharmonic motion and the other atoms' entropy are left out. None is given where a barrier is too low for the theory, or from a molecule that the method binds by under 3kT. They haven't been checked against measurements, and aren't rates of growth or etching.", "tables": [{"of": "From the adsorbed complex over saddle 2. The molecule can desorb instead, so this doesn't rank gases by how readily they react. The products lie above this saddle, so the whole step can be far slower.", "rates": [{"celsius": 100, "log10_per_second": {"r²SCAN+rVV10": 5.3, "HSE06-D3(BJ)": 4.6, "rev-vdW-DF2": 4.8, "RPBE": null}, "spread_in_decades": 0.7}, {"celsius": 200, "log10_per_second": {"r²SCAN+rVV10": 6.7, "HSE06-D3(BJ)": 6.1, "rev-vdW-DF2": 6.3, "RPBE": null}, "spread_in_decades": 0.6}, {"celsius": 300, "log10_per_second": {"r²SCAN+rVV10": 7.7, "HSE06-D3(BJ)": 7.2, "rev-vdW-DF2": 7.3, "RPBE": null}, "spread_in_decades": 0.5}, {"celsius": 400, "log10_per_second": {"r²SCAN+rVV10": 8.3, "HSE06-D3(BJ)": 7.9, "rev-vdW-DF2": 8.0, "RPBE": null}, "spread_in_decades": 0.4}]}, {"of": "Backwards from intermediate 2 over saddle 1.", "rates": [{"celsius": 100, "log10_per_second": {"r²SCAN+rVV10": 10.5, "HSE06-D3(BJ)": 10.4, "rev-vdW-DF2": 10.9, "RPBE": null}, "spread_in_decades": 0.5}, {"celsius": 200, "log10_per_second": {"r²SCAN+rVV10": 11.0, "HSE06-D3(BJ)": 11.0, "rev-vdW-DF2": 11.4, "RPBE": null}, "spread_in_decades": 0.4}, {"celsius": 300, "log10_per_second": {"r²SCAN+rVV10": 11.4, "HSE06-D3(BJ)": 11.4, "rev-vdW-DF2": 11.7, "RPBE": null}, "spread_in_decades": 0.3}, {"celsius": 400, "log10_per_second": {"r²SCAN+rVV10": 11.7, "HSE06-D3(BJ)": 11.7, "rev-vdW-DF2": 11.9, "RPBE": null}, "spread_in_decades": 0.2}]}]}, "notes": ["Where two minima follow each other on the path, the saddle between them wasn't located. They can differ in conformation or in bonding.", "HSE06-D3(BJ)'s exact exchange is on VASP's coarser grid (PRECFOCK = Fast). "], "states": {"about": "All of these are r²SCAN+rVV10's, unless a key names another method. An atom's number is its place in the cell, and a bonded neighbour is any atom within about 1.3 times the sum of the covalent radii, which at a saddle can be a mere contact. Energies count from the surface before the step, with any arriving gas far away. An imaginary wavenumber is from DFT's curvature along a direction that the optimiser's model gave, so its size is roughly a lower limit. Stiff vibrations are the harmonic ones above 1300 cm⁻¹, of the atoms around the reacting bonds alone. A slab's gap and edges are those of the whole thin slab at its k-points, surface states and underside included, so they aren't the material's own. Where a molecule has no bound empty level, its LUMO is a state of its box. The dipole is the whole cell's, and is positive where its positive end is on top. Bader's charges are from VASP's smooth valence density, in basins that critic2 found, and in tests lay up to 0.23 e from those of our DFT code (about 6% of Si's, and 10% of H's). ", "in_order": [{"state": "the surface before the step", "is": "a minimum", "lengths_Å": {"N109–H111": 1.01}, "stiff_vibrations_per_cm": [1561, 1580, 3300, 3447, 3456, 3552, 3555], "bonded_neighbours_Å": {"N103": "H105 1.01, H104 1.02, Al87 1.83", "N109": "H111 1.01, H110 1.02, Al89 1.83", "H111": "N109 1.01"}, "bader_charges_e": {"N103": -1.63, "N109": -1.63, "H111": 0.39}, "gap_eV": {"r²SCAN+rVV10": 4.14, "HSE06-D3(BJ)": 4.89}, "band_edges_from_the_vacuum_eV": {"r²SCAN+rVV10": {"highest_filled": -5.28, "lowest_empty": -1.14}, "HSE06-D3(BJ)": {"highest_filled": -5.95, "lowest_empty": -1.06}}, "dipole_e_Å": 0.0}, {"state": "the arriving gas", "is": "a molecule of TiC₈H₂₄N₄", "lengths_Å": {"Ti145–N156": 1.91}, "bonded_neighbours_Å": {"Ti145": "N174 1.91, N147 1.91, N156 1.91, N165 1.91", "N156": "C155 1.44, C157 1.45, Ti145 1.91"}, "bader_charges_e": {"Ti145": 2.04, "N156": -1.26}, "homo_lumo_gap_eV": {"r²SCAN+rVV10": 3.45, "HSE06-D3(BJ)": 4.54}}, {"state": "the adsorbed complex", "is": "a minimum off the path, the lowest that was found with the gas whole, which may lie at another site", "energy_eV": -0.9, "lengths_Å": {"Ti145–N156": 1.9, "N147–H105": 2.21, "Ti145–H105": 2.94}, "stiff_vibrations_per_cm": [1559, 1584, 3273, 3431, 3454, 3491, 3561], "bonded_neighbours_Å": {"H105": "N103 1.02", "Ti145": "N156 1.90, N165 1.92, N147 1.92, N174 1.93", "N147": "C146 1.45, C148 1.45, Ti145 1.92", "N156": "C157 1.44, C155 1.45, Ti145 1.90"}, "bader_charges_e": {"H105": 0.42, "Ti145": 2.04, "N147": -1.26, "N156": -1.26, "sum over the atoms from the gas": -0.01}, "gap_eV": {"r²SCAN+rVV10": 3.28, "HSE06-D3(BJ)": 4.35}, "dipole_e_Å": 0.07}, {"state": "the path's start", "is": "a minimum", "energy_eV": -0.85, "lengths_Å": {"H111–N156": 2.37, "Ti145–N103": 3.61, "N109–H111": 1.02, "Ti145–N156": 1.93}}, {"state": "intermediate 1", "is": "a minimum", "energy_eV": -0.82, "lengths_Å": {"H111–N156": 2.17, "Ti145–N103": 2.73, "N109–H111": 1.02, "Ti145–N156": 1.96}}, {"state": "saddle 1", "is": "a saddle", "energy_eV": -0.36, "lengths_Å": {"H111–N156": 2.2, "Ti145–N103": 2.62, "N109–H111": 1.02, "Ti145–N156": 1.97}, "angles_deg": {"N109–H111–N156": 156, "Ti145–N156–H111": 102, "N156–Ti145–N103": 84}, "imaginary_wavenumber_per_cm": 1238, "stiff_vibrations_per_cm": [1448, 1546, 1556, 1635, 3182, 3333, 3412, 3510], "bonded_neighbours_Å": {"N103": "H104 1.02, H105 1.02, Al87 1.87, Ti145 2.62", "N109": "H111 1.02, H110 1.03, H120 1.30, Al89 1.88", "H111": "N109 1.02", "Ti145": "N174 1.91, N165 1.92, N147 1.95, N156 1.97, N103 2.62", "N156": "C157 1.44, C155 1.45, Ti145 1.97"}, "bader_charges_e": {"N103": -1.6, "N109": -1.61, "H111": 0.45, "Ti145": 2.06, "N156": -1.27}, "gap_eV": {"r²SCAN+rVV10": 3.05, "HSE06-D3(BJ)": 4.05}, "dipole_e_Å": -0.05, "other_bonds_since_the_reactants": "N109–H120 formed, and N96–H120 parted"}, {"state": "intermediate 2", "is": "a minimum", "energy_eV": -0.66, "lengths_Å": {"H111–N156": 1.95, "Ti145–N103": 2.58, "N109–H111": 1.04, "Ti145–N156": 1.97}, "bonded_neighbours_Å": {"N103": "H104 1.02, H105 1.02, Al87 1.88, Ti145 2.58", "N109": "H120 1.04, H111 1.04, H110 1.05, Al89 1.93", "H111": "N109 1.04", "Ti145": "N174 1.91, N165 1.92, N147 1.96, N156 1.97, N103 2.58", "N156": "C157 1.45, C155 1.45, Ti145 1.97"}, "bader_charges_e": {"N103": -1.6, "N109": -1.57, "H111": 0.49, "Ti145": 2.06, "N156": -1.26}, "gap_eV": {"r²SCAN+rVV10": 3.03, "HSE06-D3(BJ)": 4.2}, "dipole_e_Å": 0.12, "other_bonds_since_the_reactants": "N109–H120 formed, and N96–H120 parted"}, {"state": "saddle 2", "is": "a saddle", "energy_eV": -0.34, "lengths_Å": {"H111–N156": 1.2, "Ti145–N103": 2.38, "N109–H111": 1.41, "Ti145–N156": 2.11}, "angles_deg": {"N109–H111–N156": 170, "Ti145–N156–H111": 110, "N156–Ti145–N103": 81}, "imaginary_wavenumber_per_cm": 234, "stiff_vibrations_per_cm": [1525, 1574, 1622, 1655, 3179, 3290, 3357, 3449], "bonded_neighbours_Å": {"N103": "H104 1.02, H105 1.02, Al87 1.92, Ti145 2.38", "N109": "H120 1.03, H110 1.03, Al89 1.88", "H111": "N156 1.20", "Ti145": "N174 1.89, N147 1.92, N165 1.95, N156 2.11, N103 2.38", "N156": "H111 1.20, C157 1.46, C155 1.46, Ti145 2.11"}, "bader_charges_e": {"N103": -1.58, "N109": -1.62, "H111": 0.5, "Ti145": 2.06, "N156": -1.24}, "gap_eV": {"r²SCAN+rVV10": 2.87, "HSE06-D3(BJ)": 3.89}, "dipole_e_Å": 0.46, "other_bonds_since_the_reactants": "N109–H120 formed, and N96–H120 parted"}, {"state": "the path's end", "is": "a minimum", "energy_eV": -0.35, "lengths_Å": {"H111–N156": 1.12, "Ti145–N103": 2.37, "N109–H111": 1.55, "Ti145–N156": 2.13}, "bonded_neighbours_Å": {"N103": "H104 1.02, H105 1.02, Al87 1.93, Ti145 2.37", "N109": "H120 1.03, H110 1.03, Al89 1.87", "H111": "N156 1.12", "Ti145": "N174 1.89, N147 1.92, N165 1.95, N156 2.13, N103 2.37", "N156": "H111 1.12, C157 1.47, C155 1.47, Ti145 2.13"}, "bader_charges_e": {"N103": -1.59, "N109": -1.63, "H111": 0.52, "Ti145": 2.06, "N156": -1.25}, "gap_eV": {"r²SCAN+rVV10": 2.66, "HSE06-D3(BJ)": 3.7}, "dipole_e_Å": 0.57, "other_bonds_since_the_reactants": "N109–H120 formed, and N96–H120 parted"}, {"state": "the surface after the step", "is": "a minimum", "lengths_Å": {"Ti145–N103": 2.06}, "stiff_vibrations_per_cm": [1452, 1503, 2474, 3386, 3393, 3555], "bonded_neighbours_Å": {"N103": "H105 1.03, H104 1.08, Al87 1.93, Ti145 2.06", "N109": "H110 1.01, H120 1.02, Al89 1.86", "Ti145": "N147 1.88, N174 1.89, N165 1.90, N103 2.06"}, "bader_charges_e": {"N103": -1.63, "N109": -1.58, "Ti145": 2.04}, "gap_eV": {"r²SCAN+rVV10": 1.88, "HSE06-D3(BJ)": 2.96}, "band_edges_from_the_vacuum_eV": {"r²SCAN+rVV10": {"highest_filled": -3.88, "lowest_empty": -2.01}, "HSE06-D3(BJ)": {"highest_filled": -4.42, "lowest_empty": -1.47}}, "dipole_e_Å": 0.71, "other_bonds_since_the_reactants": "N109–H120 formed, and N96–H120 parted"}, {"state": "the leaving gas", "is": "a molecule of C₂H₇N", "lengths_Å": {"H111–N156": 1.01}, "stiff_vibrations_per_cm": [1474, 3487], "bonded_neighbours_Å": {"H111": "N156 1.01", "N156": "H111 1.01, C157 1.45, C155 1.45"}, "bader_charges_e": {"H111": 0.39, "N156": -1.14}, "homo_lumo_gap_eV": {"r²SCAN+rVV10": 5.13, "HSE06-D3(BJ)": 5.61}}]}, "structures": {"about": "Positions in Å of the reacting groups and the atoms that hold them, with the vacuum along +z. The slab is periodic in its plane, so two bonded atoms may be printed a cell apart. The minima and saddles are r²SCAN+rVV10's.", "the path's start": "Al87 0.61 8.76 17.53; Al89 3.35 10.22 17.55; N103 1.03 8.24 19.22; H104 1.99 8.37 19.54; H105 0.43 8.32 20.03; N109 3.78 9.72 19.25; H110 4.74 9.87 19.52; H111 3.20 9.86 20.07; H120 4.57 7.88 18.36; Ti145 1.49 8.95 22.73; C146 -0.95 9.99 21.39; N147 -0.40 9.16 22.44; C148 -1.43 8.58 23.26; H149 -1.64 9.42 20.74; H150 -1.52 10.84 21.80; H151 -0.17 10.40 20.75; H152 -2.10 9.35 23.68; H153 -1.00 8.02 24.09; H154 -2.07 7.89 22.68; C155 3.93 10.44 22.82; N156 2.58 10.47 22.27; C157 2.27 11.76 21.70; H158 4.09 11.26 23.54; H159 4.12 9.50 23.34; H160 4.69 10.54 22.03; H161 2.35 12.57 22.45; H162 1.27 11.79 21.28; H163 2.97 12.02 20.88; C164 1.34 9.72 25.48; N165 1.67 8.62 24.61; C166 2.18 7.48 25.33; H167 0.96 10.57 24.90; H168 2.21 10.07 26.06; H169 0.56 9.44 26.21; H170 2.43 6.67 24.63; H171 3.08 7.73 25.90; H172 1.44 7.09 26.05; C173 3.47 7.03 21.49; N174 2.15 7.30 22.01; C175 1.29 6.14 21.88; H176 4.11 7.92 21.56; H177 3.96 6.21 22.04; H178 3.43 6.74 20.43; H179 0.30 6.34 22.30; H180 1.15 5.86 20.82; H181 1.72 5.27 22.40", "saddle 1": "Al87 0.60 8.77 17.53; Al89 3.36 10.19 17.47; N103 0.85 8.30 19.32; H104 1.82 8.04 19.50; H105 0.32 7.44 19.51; N109 3.89 9.41 19.10; H110 4.72 9.93 19.44; H111 3.25 9.30 19.90; H120 4.34 8.35 18.50; Ti145 0.88 8.45 21.94; C146 -1.76 9.57 21.05; N147 -1.06 8.56 21.80; C148 -1.95 7.94 22.76; H149 -2.66 9.15 20.56; H150 -2.11 10.40 21.69; H151 -1.12 10.00 20.27; H152 -2.41 8.68 23.44; H153 -1.41 7.21 23.38; H154 -2.77 7.41 22.25; C155 3.16 10.30 22.55; N156 2.09 9.98 21.64; C157 1.68 11.15 20.90; H158 2.90 11.13 23.22; H159 3.43 9.44 23.17; H160 4.07 10.62 22.00; H161 1.23 11.92 21.55; H162 0.95 10.90 20.12; H163 2.56 11.62 20.41; C164 0.49 9.59 24.55; N165 0.99 8.43 23.86; C166 1.54 7.45 24.77; H167 0.08 10.32 23.84; H168 1.27 10.09 25.14; H169 -0.32 9.32 25.25; H170 1.90 6.58 24.22; H171 2.37 7.87 25.36; H172 0.78 7.12 25.50; C173 3.09 6.56 21.48; N174 1.67 6.73 21.68; C175 0.92 5.52 21.47; H176 3.63 7.48 21.73; H177 3.50 5.75 22.11; H178 3.34 6.30 20.44; H179 -0.14 5.68 21.69; H180 0.99 5.17 20.43; H181 1.28 4.70 22.11", "saddle 2": "Al87 0.59 8.78 17.53; Al89 3.37 10.18 17.49; N103 0.87 8.29 19.37; H104 1.87 8.09 19.39; H105 0.42 7.37 19.45; N109 3.67 9.70 19.28; H110 4.48 10.28 19.56; H111 2.79 9.78 20.37; H120 4.08 8.76 19.15; Ti145 0.80 8.43 21.74; C146 -1.85 9.57 20.97; N147 -1.11 8.57 21.71; C148 -1.97 7.91 22.67; H149 -2.74 9.12 20.50; H150 -2.20 10.39 21.62; H151 -1.24 10.02 20.18; H152 -2.49 8.63 23.31; H153 -1.38 7.25 23.32; H154 -2.73 7.30 22.16; C155 3.18 10.24 22.39; N156 2.16 10.00 21.36; C157 1.47 11.25 21.04; H158 2.74 10.67 23.30; H159 3.66 9.30 22.67; H160 3.94 10.92 22.01; H161 0.87 11.62 21.88; H162 0.82 11.12 20.18; H163 2.22 12.02 20.81; C164 0.17 9.80 24.30; N165 0.89 8.72 23.67; C166 1.77 8.08 24.61; H167 -0.52 10.27 23.60; H168 0.85 10.58 24.69; H169 -0.42 9.44 25.17; H170 2.31 7.26 24.14; H171 2.52 8.78 25.03; H172 1.21 7.67 25.47; C173 2.93 6.61 21.40; N174 1.54 6.69 21.79; C175 1.00 5.44 22.25; H176 3.32 7.60 21.13; H177 3.56 6.22 22.21; H178 3.07 5.96 20.52; H179 -0.08 5.53 22.45; H180 1.14 4.65 21.50; H181 1.49 5.10 23.18", "the path's end": "Al87 0.59 8.78 17.53; Al89 3.37 10.18 17.50; N103 0.86 8.30 19.37; H104 1.88 8.16 19.40; H105 0.47 7.35 19.44; N109 3.65 9.70 19.28; H110 4.43 10.30 19.59; H111 2.67 9.82 20.48; H120 4.08 8.78 19.17; Ti145 0.75 8.39 21.74; C146 -1.89 9.54 20.97; N147 -1.17 8.53 21.70; C148 -2.03 7.82 22.63; H149 -2.78 9.09 20.48; H150 -2.26 10.34 21.64; H151 -1.28 10.01 20.20; H152 -2.57 8.53 23.28; H153 -1.44 7.16 23.26; H154 -2.78 7.23 22.09; C155 3.10 10.24 22.45; N156 2.08 10.02 21.41; C157 1.35 11.26 21.15; H158 2.64 10.63 23.36; H159 3.60 9.30 22.69; H160 3.85 10.95 22.09; H161 0.70 11.53 21.98; H162 0.74 11.16 20.25; H163 2.06 12.08 21.00; C164 0.06 9.69 24.33; N165 0.82 8.66 23.67; C166 1.72 8.02 24.60; H167 -0.65 10.16 23.65; H168 0.71 10.48 24.75; H169 -0.51 9.29 25.19; H170 2.30 7.23 24.11; H171 2.43 8.73 25.05; H172 1.16 7.56 25.44; C173 2.90 6.62 21.40; N174 1.50 6.66 21.77; C175 0.99 5.40 22.23; H176 3.26 7.62 21.12; H177 3.53 6.26 22.23; H178 3.08 5.96 20.54; H179 -0.09 5.46 22.40; H180 1.17 4.60 21.49; H181 1.47 5.08 23.17"}, "notes_on_the_results": {"doubts": ["By intermediate 2, N96–H120 parted too. The equation doesn't show that, and the energies include it.", "This path's product lies 1.0 eV above the lowest that was found in r²SCAN+rVV10, so the rise to it is this path's alone, and the step's may be far lower."]}, "run_times": ["search for the step's paths with the learned potential PET-MAD and D3(BJ) (181 atoms): 13,189 s on 16 vCPUs (AMD EPYC).", "first guesses at the step's saddles with the learned potential PET-MAD and D3(BJ) (181 atoms): 1,003 s on 16 vCPUs (AMD EPYC).", "searches for saddles and their ends with a learned potential, and not DFT, 3 runs (181 atoms): 38 to 489 s each on one shared H100.", "turning groups about their bonds, with no energies: 4 s on 4 vCPUs (AMD EPYC).", "relaxations with a learned potential, and not DFT, 2 runs (171 to 181 atoms): 39 to 77 s each on one shared H100.", "checks of the proposed structures with the learned potential PET-MAD and D3(BJ), 2 runs (181 atoms): 80 to 244 s each on 8 vCPUs (AMD EPYC, Intel Xeon).", "r²SCAN+rVV10 relaxation in VASP, with the learned potential PET-MAD choosing the steps, 10 runs (144 to 181 atoms): 274 to 2,221 s each on 32 vCPUs (AMD EPYC, Intel Xeon).", "r²SCAN+rVV10 single point in VASP, after a rough start in RPBE, 16 runs (144 to 181 atoms): 271 to 1,964 s each on 32 vCPUs (AMD EPYC, Intel Xeon).", "r²SCAN+rVV10 relaxation of a molecule in VASP, with the learned potential PET-MAD choosing the steps, 4 runs (10 to 37 atoms): 189 to 5,798 s each on 8 vCPUs (AMD EPYC).", "r²SCAN+rVV10 single point of a molecule in VASP, after a rough start in RPBE, 3 runs (10 to 37 atoms): 170 to 748 s each on 8 vCPUs (AMD EPYC).", "r²SCAN+rVV10 search for saddles and their ends in VASP, with the learned potential PET-MAD choosing the steps (181 atoms): 34,511 s on 32 vCPUs (AMD EPYC).", "search for the lowest product with the learned potential PET-MAD and D3(BJ) (181 atoms): 861 s on 16 vCPUs (Intel Xeon).", "rev-vdW-DF2 single point in VASP, after a rough start in RPBE, 8 runs (144 to 181 atoms): 361 to 959 s each on 16 vCPUs (AMD EPYC, Intel Xeon).", "RPBE single point in VASP, after a rough start in RPBE, 8 runs (144 to 181 atoms): 150 to 641 s each on 16 vCPUs (AMD EPYC, Intel Xeon).", "HSE06-D3(BJ) single point in VASP, after a rough start in RPBE, 8 runs (144 to 181 atoms): 419 to 8,574 s each on 32 vCPUs (AMD EPYC, Intel Xeon).", "rev-vdW-DF2 single point of a molecule in VASP, after a rough start in RPBE, 2 runs (10 to 37 atoms): 66 to 2,376 s each on 8 vCPUs (AMD EPYC, Intel Xeon).", "RPBE single point of a molecule in VASP, after a rough start in RPBE, 2 runs (10 to 37 atoms): 33 to 480 s each on 8 vCPUs (AMD EPYC, Intel Xeon).", "HSE06-D3(BJ) single point of a molecule in VASP, after a rough start in RPBE, 2 runs (10 to 37 atoms): 47 to 142 s each on 8 vCPUs (AMD EPYC, Intel Xeon).", "r²SCAN+rVV10 force constants by finite differences in VASP, 7 runs (144 to 181 atoms): 3,731 to 8,749 s each on 32 vCPUs (AMD EPYC, Intel Xeon).", "r²SCAN+rVV10 force constants by finite differences in VASP, 2 runs (10 to 37 atoms): 1,326 to 5,685 s each on 8 vCPUs (AMD EPYC)."]}